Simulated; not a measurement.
{"formula": "C6H8CdClO3P", "space_group": "C2/c", "property": "band gap", "method": {"name": "HSE06, without phonons or spin–orbit coupling, but for the values that name the coupling", "program": "dft", "known_error": "In our tests on crystals other than halides to which it gave 4 to 6 eV, HSE06 missed 14 measured band gaps by 0.4 eV on average, nearly always too narrow, and 28 edges of absorption by as much, either way."}, "notes": ["HSE06's band edges were sought on its k-mesh, at points where the ground state's bands lie at or near their edges, and where its own levels pointed to a narrower gap. So a place that symmetry doesn't fix is usually taken from those bands, and is only rough.", "Coordinates of k are in the reciprocal axes of the conventional cell."], "values": {"band_gap_eV": 4.68, "gap_type": "indirect", "valence_top_at": "zone-boundary point k = (0.5, 0.5, −0.5)", "conduction_bottom_at": "near k = (0.53, 0, −0.16)", "least_direct_gap_eV": 4.82, "least_direct_gap_at": "near k = (0.63, 0, −0.11)", "band_gap_with_spin_orbit_eV": 4.68}, "structure": {"cell": {"a": 24.742, "b": 5.821, "c": 13.741, "beta": 120.34}, "sites": [["Cd", "4a", 0, 0, 0], ["Cd", "4e", 0, 0.2323, 0.25], ["H", "8f", 0.058, 0.4333, 0.998], ["H", "8f", 0.061, 0.3933, 0.1125], ["H", "8f", 0.076, 0.2447, 0.8644], ["H", "8f", 0.1644, 0.0693, 0.2491], ["H", "8f", 0.1606, 0.212, 0.0665], ["H", "8f", 0.1705, 0.3935, 0.3804], ["H", "8f", 0.2146, 0.1193, 0.5413], ["H", "8f", 0.2204, 0.4446, 0.6711], ["C", "8f", 0.1605, 0.2672, 0.8102], ["C", "8f", 0.1911, 0.0804, 0.7956], ["C", "8f", 0.1945, 0.4622, 0.8689], ["C", "8f", 0.2108, 0.2183, 0.1005], ["C", "8f", 0.2413, 0.0311, 0.0867], ["C", "8f", 0.2444, 0.4113, 0.1598], ["P", "8f", 0.0793, 0.2606, 0.7653], ["O", "8f", 0.0481, 0.0447, 0.6959], ["O", "8f", 0.0488, 0.4864, 0.708], ["O", "8f", 0.0621, 0.312, 0.0501], ["Cl", "8f", 0.0825, 0.2163, 0.4635]], "relaxed_in": "r²SCAN+rVV10", "starting_structure": "a measured one from the Crystallography Open Database"}, "ground_state": {"method": "r²SCAN+rVV10", "program": "dft", "energy_above_hull_meV_per_atom": 132, "band_gap_eV": 3.95, "magnetic_order": "none"}, "notes_on_the_results": {"notes": ["Spin–orbit coupling doesn't change the gap in r²SCAN on this structure, and so is taken not to change HSE06's."]}, "run_times": {"this_property": ["HSE06 single point with band energies (80 atoms, 12 k-points, bands at 6 k-points): 49 s on 32 vCPUs (AMD EPYC).", "r²SCAN single point, 2 runs (80 atoms): 10 s (16 k-points) and 22 s (60 k-points) on 16 vCPUs (AMD EPYC).", "r²SCAN single point with band energies, 3 runs (80 atoms, 16 k-points): from 26 s (bands at 22 k-points) to 45 s (bands at 60 k-points) on 16 vCPUs (AMD EPYC), summing to 1.7 min.", "r²SCAN+SOC single point with band energies (80 atoms, 16 k-points, with a search for the band edges over many further k-points): 52 s on 16 vCPUs (Intel Xeon).", "Together these used 76 vCPU-minutes.", "Of these, the runs added for a study of the band edges with spin–orbit coupling (methods run: r²SCAN, r²SCAN+SOC) used 50 vCPU-minutes.", "A calculation may also rest on runs that weren't added for it."]}}